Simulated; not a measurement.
{"formula": "Fe2CrO5", "space_group": "C2/c", "property": "orbital make-up of the electronic states", "method": {"name": "r²SCAN+U (U = 2.5 eV on Fe and 1 eV on Cr), with Löwdin's projections of the states", "program": "our DFT code", "known_error": "In our tests on eleven compounds of Cr to Ni, VASP's U, which acts on other orbitals than our DFT code's, gave the d states 1 to 9 points more of the valence edge, in one made the lowest empty state another band's, and moved the d states' centre up by up to 0.4 eV and the anion's p down by up to 0.6 in the five where those were compared, while another choice of orbitals often changes a share by 10 to 60% of itself."}, "notes": ["Our DFT code projects the states on free atoms' orbitals, made orthogonal by Löwdin's method, and our own script averages over energy, so counts and shares are approximate.", "A shell's centre is the mean energy of the middle 80% of its filled states, over all its element's atoms, and its marks are the means around their 10% and 90% points. Its count includes its share of the bonds, so a formally empty shell has one too.", "What a shell has below the lowest energy that is counted, as in the 2s bands of N, O and F, is left out, so its count can be short.", "Energies are from the valence-band top, and states are counted down to −12 eV. A shell may have gaps between its marks, so its centre is a mean and needn't be a level. Weight in a distant band can pull a mark far out, and the centre too.", "The U lowers the filled states of the shell that it acts on and raises the empty ones, so these figures depend on its size.", "The shares of the highest filled and the lowest empty state are means over any states that are degenerate with them. Those within 0.3 eV can differ, since a flatter band nearby can outweigh that state.", "The rest of the states lies in shells that aren't named, such as most elements' outer s, or in no orbital, as between the atoms. Most metals' empty p shells aren't projected on, so their neighbours' counts and shares take in part of that weight.", "The remaining notes are on the crystal's structure and ground state.", "In our tests on oxides, the gap in r²SCAN with a U missed measured ones by 0.5 eV on average, and was about as often too wide as too narrow.", "r²SCAN+U can choose the wrong magnetic order, or give one to a crystal that really has none."], "caution": "The crystal's structure or ground state is in some doubt; see the notes after the results.", "values": {"filled_shells": {"Fe 3d": {"electrons_per_atom": 5.7, "centre_eV": -5.77, "lower_mark_eV": -7.2, "upper_mark_eV": -1.9}, "Cr 3d": {"electrons_per_atom": 3.9, "centre_eV": -3.14, "lower_mark_eV": -5.9, "upper_mark_eV": -0.5}, "O 2p": {"electrons_per_atom": 5.0, "centre_eV": -3.21, "lower_mark_eV": -6.1, "upper_mark_eV": -0.9}}, "shares_within_0.3_eV_of_the_valence_band_top_percent": {"O 2p": 59, "Cr 3d": 25, "Fe 3d": 12, "the rest": 4}, "shares_within_0.3_eV_of_the_conduction_band_bottom_percent": {"Cr 3d": 58, "O 2p": 31, "Fe 3d": 6, "the rest": 4}, "shares_of_the_highest_filled_state_percent": {"O 2p": 59, "Cr 3d": 27, "Fe 3d": 11, "the rest": 3}, "shares_of_the_lowest_empty_state_percent": {"Cr 3d": 56, "O 2p": 31, "Fe 3d": 10, "the rest": 4}}, "structure": {"cell": {"a": 10.063, "b": 5.015, "c": 6.918, "beta": 111.61}, "sites": [["Fe", "8f", 0.1343, 0.4916, 0.2289], ["Cr", "4a", 0, 0, 0], ["O", "4e", 0, 0.8217, 0.25], ["O", "8f", 0.0833, 0.3359, 0.4531], ["O", "8f", 0.18, 0.1445, 0.145]], "relaxed_in": "r²SCAN+U (U = 2.5 eV on Fe and 1 eV on Cr)", "starting_structure": "a calculated one from the Alexandria database"}, "ground_state": {"method": "r²SCAN+U", "program": "our DFT code", "energy_above_hull_meV_per_atom": 60, "magnetic_order": "antiferromagnetic"}, "notes_on_the_results": {"notes": ["The remaining notes are on the crystal's structure and ground state.", "Learned potentials relaxed some other structures of this formula and put them higher, and DFT didn't calculate them, so one may still be lower.", "In its magnetic order, a distortion shifts atoms by up to 0.03 Å, which is averaged out in the structure that is given.", "The electrons with a U may settle in several states, and this is the lowest that a search found in this cell."]}, "run_times": {"this_property": ["Our DFT code, r²SCAN+U single point with density of states (32 atoms, 90 k-points, 594-point k-mesh for the density of states, spin-polarised): 7.8 min on 16 vCPUs (AMD EPYC)."]}}